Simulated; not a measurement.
{"material": "A free film of tetragonal (P4₂/nmc) Hf0.5Zr0.5O2 with (001) faces, 8 layers of cations thick, at its crystal's own lattice, bare", "series": ["A free film of tetragonal (P4₂/nmc) Hf0.5Zr0.5O2 with (001) faces, at its crystal's own lattice, bare. What changes is the thickness.", "A free film of a compound in the phase tetragonal (P4₂/nmc) with (001) faces, 8 layers of cations thick, at its crystal's own lattice, bare. What changes is the compound.", "A free film of Hf0.5Zr0.5O2 with faces that come from the fluorite cube's {100}, 8 layers of cations thick, at its crystal's own lattice, bare. What changes is the phase and its face.", "A free film of tetragonal (P4₂/nmc) Hf0.5Zr0.5O2 with (001) faces, 8 layers of cations thick, bare. What changes is the strain.", "A free film of tetragonal (P4₂/nmc) Hf0.5Zr0.5O2 with (001) faces, 8 layers of cations thick, at its crystal's own lattice, with both faces ended alike. What changes is the ending."], "method": "Plane-wave PAW DFT in VASP 6.6.1, with static nuclei and a 600 eV cutoff, on a neutral periodic film of Zr8Hf8O32 with 14 Å of vacuum and a dipole correction. It was cut from the crystal's r²SCAN+rVV10 structure (indexed on a cell of 3.580, 3.580 and 5.181 Å at 90.0°, 90.0° and 90.0°), with a face of 5.063 × 5.063 Å at 90.0°. Hf and Zr fill alternate planes, which cross the film. Energies are on a 2×2 k-mesh that is shifted off Γ. Levels are on a 2×2 one with Γ, which can miss a band's edge, and so are HSE06's energies, as differences from r²SCAN+rVV10's. One-shot HSE06 is HSE06's energy and levels on r²SCAN+rVV10's orbitals, without self-consistency. There is no vibrational energy, substrate or electrode. The learned potential PET-MAD, with an electrostatic term of ours, relaxed 149 arrangements of a face on 1 cut between the layers of cations, with the inside held, and then 14 whole films. It also relaxed 5 starts made from the forms that like films take at another thickness or strain, in a smaller cell or in a like compound, or from its own with Hf and Zr exchanged. With steps from PET-MAD, r²SCAN+rVV10 relaxed 1 structure. No larger cell was searched, and no other phase unless this film or a like one fell into it. Every atom was free, with no symmetry. The other functionals' values are single points on that structure and on its crystal's. By our own marks, a film keeps its phase if at most a twentieth of its middle layers' bonds break, as few are new, and as vectors they lie within 0.3 Å of the crystal's on average, and keep 40% of the differences between their lengths. A bond that moves by over 1.2 Å counts as broken.", "known_errors": ["r²SCAN+rVV10's bare surface energies, as means over Wulff shapes, against 17 measured on oxides, nearly all by calorimetry on powders: 28% off on average (our mark is 25%), and 7 are too large in size; the changes between them are 79% off (mark 50%), and 37 of 49 go the right way. This missed our marks. The measurements disagree too: monoclinic ZrO2 has 3.45 J/m² by its heat of solution (Radha et al., 2009), and 1.93 by that of adsorbing water (Drazin and Castro, 2015).", "r²SCAN+rVV10's shifts of the outer atoms, against 18 from diffraction on TiO2, Al2O3, MgO and ZnO: 64% off on average (our mark is 40%), and 12 are too large in size; 16 of 18 have the right sign. This missed our marks.", "The crystals' ionisation energies in HSE06, one-shot or self-consistent, against 9 from photoemission on oxides and GaN: 7% off on average (our mark is 10%), and 3 are too large in size; the changes between them are 71% off (mark 50%), and 24 of 27 go the right way. This missed our marks.", "A search with twice the effort, from another seed, found a lower form, by over 0.02 J/m², in 0 of 40 bare films that keep their phase. The largest gain was 0.00 J/m², or 0% of their mean surface energy.", "The records give the forms so found, but a film with no such start may have missed as much.", "In PBEsol, Quantum ESPRESSO's energies for each area differ from VASP's by 1.1% on average, in 82 of our bare films.", "On average over the 306 of our bare Hf0.5Zr0.5O2 films that had both, one-shot HSE06 differs from self-consistent HSE06 by 0.2% in the energy for each area, +0.05 eV (+0.6%) in the ionisation energy and +0.13 eV (+2.4%) in the gap."], "thickness_at_the_crystal's_density_nm": 2.07, "r²SCAN+rVV10_phase": "Of the 80 bonds that its middle has as cut, it has broken 0, and it has made 0 new. As vectors they lie 0.03 Å from the crystal's, and have 112% of the differences between their lengths. The coordination there is 6.4. So it keeps its phase.", "energies": {"about": "The film's energy over that of its crystal, for the area of its two faces, so it's their mean.", "surface_energy_J_per_m2": {"r²SCAN+rVV10": 1.705, "r²SCAN": 1.427, "PBEsol": 1.397, "LDA": 1.709, "one-shot HSE06": 1.299, "HSE06": 1.3, "spread_as_percent_of_the_main_value": 24}, "the_compound's_usual_phase": "monoclinic (P2₁/c)", "the_film's_energy_over_that_phase's_crystal_meV_per_cation": {"r²SCAN+rVV10": 435.5, "r²SCAN": 399.1, "PBEsol": 386.1, "LDA": 426.4, "one-shot HSE06": 385.3, "HSE06": 384.3}, "its_own_crystal's_part_of_that_meV_per_cation": {"r²SCAN+rVV10": 94.5, "r²SCAN": 113.7, "PBEsol": 106.7, "LDA": 84.5, "one-shot HSE06": 125.5, "HSE06": 124.3}}, "r²SCAN+rVV10_stress": {"about": "The film's stress beyond its crystal's, as the mean of its two faces. It's positive where a face would shrink, and x is along the cell's first axis.", "surface_stress_N_per_m": {"xx": 2.1, "yy": 2.2, "xy": -6.02}}, "levels_eV": {"the_top's_vacuum_over_the_bottom's": {"r²SCAN+rVV10": 0.0, "r²SCAN": 0.0, "PBEsol": 0.0, "LDA": 0.0, "HSE06": 0.0}, "about_the_edges": "Against the vacuum beside each face. The film's own edges are its last filled and first empty levels, wherever in the film they lie. The crystal's edges are those of the bulk, placed by the mean potential at the middle layers' cations, so they leave out surface states and confinement.", "the_film's_own_edges": {"r²SCAN+rVV10": {"top": {"ionisation_energy": 7.62, "electron_affinity": 3.55}, "bottom": {"ionisation_energy": 7.61, "electron_affinity": 3.55}, "gap": 4.07}, "one-shot HSE06": {"top": {"ionisation_energy": 8.39, "electron_affinity": 3.09}, "bottom": {"ionisation_energy": 8.39, "electron_affinity": 3.08}, "gap": 5.31}, "HSE06": {"top": {"ionisation_energy": 8.35, "electron_affinity": 3.16}, "bottom": {"ionisation_energy": 8.34, "electron_affinity": 3.16}, "gap": 5.19}}, "the_crystal's_edges": {"r²SCAN+rVV10": {"top": {"ionisation_energy": 8.25, "electron_affinity": 3.45}, "bottom": {"ionisation_energy": 8.25, "electron_affinity": 3.45}, "gap": 4.81}, "one-shot HSE06": {"top": {"ionisation_energy": 8.97, "electron_affinity": 2.93}, "bottom": {"ionisation_energy": 8.97, "electron_affinity": 2.93}, "gap": 6.03}, "HSE06": {"top": {"ionisation_energy": 8.98, "electron_affinity": 3.04}, "bottom": {"ionisation_energy": 8.98, "electron_affinity": 3.04}, "gap": 5.94}}}, "r²SCAN+rVV10_structure": {"about": "Coordinations are Hoppe's effective ones, with their weighted bond lengths. An anion's charge is Bader's, with its hydrogens'. A face's anions are those down to 1.2 Å under its outer layer of cations.", "space_group_within_0.05_A": "P-1", "its_cut_leaves_two_like_faces": true, "the_crystal": {"coordination": 6.7, "bond_A": 2.15, "bader_charge_e": 2.68, "anions": ["8 O on 4 cations at 2.22 Å, -1.34 e"]}, "layers_of_cations_from_the_top": {"coordination": [4.7, 5.8, 6.3, 6.5, 6.5, 6.3, 5.8, 4.7], "bond_A": [2.049, 2.112, 2.135, 2.142, 2.142, 2.135, 2.112, 2.049], "bader_charge_e": [2.6, 2.66, 2.67, 2.67, 2.67, 2.67, 2.66, 2.6]}, "spacings_between_them_A": [2.638, 2.613, 2.601, 2.599, 2.601, 2.613, 2.638], "their_changes_from_the_crystal's_percent": [1.9, 0.9, 0.4, 0.3, 0.4, 0.9, 1.8], "each_face's_anions_and_any_foreign_ones_inside": {"top": ["2 O on 2 cations at 2.02 Å, -1.27 e", "2 O on 4 cations at 2.25 Å, -1.33 e"], "bottom": ["2 O on 2 cations at 2.02 Å, -1.27 e", "2 O on 4 cations at 2.25 Å, -1.33 e"]}, "cell_A": [[5.063, 0.0, 0.0], [0.0, 5.063, 0.0], [0.0, 0.0, 34.2]], "fractional_positions": {"O": "0.7377 0.2506 0.7951; 0.2293 0.7594 0.7950; 0.7276 0.7517 0.7403; 0.2381 0.2599 0.7402; 0.7449 0.2473 0.7188; 0.2213 0.7642 0.7187; 0.7342 0.7520 0.6613; 0.2377 0.2580 0.6612; 0.7400 0.2546 0.6435; 0.2337 0.7564 0.6435; 0.7404 0.7580 0.5843; 0.2378 0.2549 0.5842; 0.7407 0.2582 0.5679; 0.2383 0.7551 0.5678; 0.7418 0.7568 0.5080; 0.2390 0.2595 0.5080; 0.7421 0.2570 0.4920; 0.2394 0.7597 0.4919; 0.7432 0.7596 0.4321; 0.2407 0.2563 0.4321; 0.7436 0.2596 0.4157; 0.2412 0.7564 0.4157; 0.7481 0.7593 0.3565; 0.2420 0.2613 0.3565; 0.7442 0.2579 0.3387; 0.2474 0.7639 0.3386; 0.7578 0.7522 0.2812; 0.2347 0.2689 0.2812; 0.7414 0.2563 0.2598; 0.2513 0.7647 0.2597; 0.7504 0.7561 0.2049; 0.2423 0.2650 0.2049", "Zr": "0.4837 0.5048 0.7692; 0.4848 0.0038 0.6907; 0.4885 0.5073 0.6142; 0.4891 0.0069 0.5380; 0.4910 0.5088 0.4620; 0.4925 0.0077 0.3858; 0.4959 0.5109 0.3093; 0.4963 0.0106 0.2308", "Hf": "0.9836 0.0050 0.7660; 0.9850 0.5036 0.6902; 0.9886 0.0075 0.6139; 0.9891 0.5068 0.5380; 0.9910 0.0089 0.4620; 0.9923 0.5075 0.3861; 0.9958 0.0111 0.3098; 0.9963 0.5105 0.2340"}}, "run_times": ["a crystal's r²SCAN+rVV10 relaxation in VASP, with steps from PET-MAD, 2 runs (12 atoms): 255 to 258 s each on 16 vCPUs (AMD EPYC).", "a search of the faces with the learned potential PET-MAD, 2 runs (48 atoms): 279 to 413 s each on 16 vCPUs (AMD EPYC).", "a film's r²SCAN+rVV10 relaxation in VASP, with steps from PET-MAD (48 atoms): 983 s on 16 vCPUs (AMD EPYC).", "relaxations with the learned potential PET-MAD, 2 runs (48 atoms): 50 to 58 s each on 8 vCPUs (Intel Xeon).", "a film's single points in VASP, in r²SCAN+rVV10, r²SCAN, PBEsol and the LDA, with Bader's charges by critic2 (48 atoms): 818 s on 16 vCPUs (Intel Xeon).", "a film's one-shot HSE06 single point in VASP, after one in r²SCAN+rVV10 (48 atoms): 547 s on 16 vCPUs (AMD EPYC).", "a film's HSE06 single point in VASP, after one in r²SCAN+rVV10 (48 atoms): 5,690 s on 32 vCPUs (AMD EPYC).", "a crystal's single points in VASP, in r²SCAN+rVV10, r²SCAN, PBEsol and the LDA, with Bader's charges by critic2 (12 atoms): 248 s on 8 vCPUs (AMD EPYC).", "a crystal's one-shot HSE06 single point in VASP, after one in r²SCAN+rVV10, 3 runs (12 atoms): 81 to 210 s each on 8 vCPUs (AMD EPYC, Intel Xeon).", "a crystal's HSE06 single point in VASP, after one in r²SCAN+rVV10 (12 atoms): 675 s on 16 vCPUs (Intel Xeon).", "a crystal's single points in VASP, in r²SCAN+rVV10, r²SCAN, PBEsol and the LDA, with Bader's charges by critic2, 2 runs (12 atoms): 173 to 322 s each on 16 vCPUs (AMD EPYC).", "a crystal's HSE06 single point in VASP, after one in r²SCAN+rVV10, 2 runs (12 atoms): 929 to 1,225 s each on 32 vCPUs (AMD EPYC)."]}